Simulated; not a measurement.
{"formula": "Ca6Ni2Au", "space_group": "Immm", "property": "electric field gradients and quadrupole couplings", "method": {"name": "r²SCAN", "program": "our DFT code", "known_error": "In our tests on 74 crystals, 83 quadrupole couplings of various elements lay typically 10% from the measured ones, and within 25% four times in five, though small ones can be far off."}, "notes": ["The gradients are for atoms at rest. Vzz is the tensor's principal value of largest size. A coupling is the size of eQVzz/h, for the isotope's tabulated quadrupole moment Q (Stone, IAEA, INDC(NDS)-0833, 2021). A site's number counts its element's sites in the structure's order. The gradients are calculated with harder PAW data than usual, which can change the gradients at elements other than Au by about a tenth.", "Spin–orbit coupling is left out, which can move the gradients at and beside Au. In our tests it moved some heavy elements' by next to nothing, and Bi's in Bi₂Se₃ by over half."], "caution": "Some of these results are doubtful; see the notes after them.", "structure": {"cell": {"a": 9.609, "b": 9.891, "c": 10.369}, "sites": [["Ca", "8l", 0, 0.3026, 0.2248], ["Ca", "8m", 0.1953, 0, 0.1745], ["Ca", "8n", 0.2882, 0.3203, 0], ["Ni", "4g", 0, 0.1181, 0], ["Ni", "4i", 0, 0, 0.3901], ["Au", "2b", 0, 0.5, 0.5], ["Au", "2d", 0.5, 0, 0.5]], "relaxed_in": "r²SCAN", "starting_structure": "a calculated one from the Alexandria database"}, "values": {"sites": {"Ca1": {"Vzz_1e21_V_per_m2": 1.66, "asymmetry": 0.34, "isotope": "43Ca", "quadrupole_coupling_size_MHz": 1.64, "highest_NQR_line_MHz": 0.347}, "Ca2": {"Vzz_1e21_V_per_m2": 1.24, "asymmetry": 0.27, "isotope": "43Ca", "quadrupole_coupling_size_MHz": 1.22, "highest_NQR_line_MHz": 0.26}, "Ca3": {"Vzz_1e21_V_per_m2": -2.12, "asymmetry": 0.16, "isotope": "43Ca", "quadrupole_coupling_size_MHz": 2.09, "highest_NQR_line_MHz": 0.447}, "Ni1": {"Vzz_1e21_V_per_m2": -1.47, "asymmetry": 0.49, "isotope": "61Ni", "quadrupole_coupling_size_MHz": 5.74, "highest_NQR_line_MHz": 2.98}, "Ni2": {"Vzz_1e21_V_per_m2": -0.97, "asymmetry": 0.25, "isotope": "61Ni", "quadrupole_coupling_size_MHz": 3.82, "highest_NQR_line_MHz": 1.93}}}, "ground_state": {"method": "r²SCAN", "program": "our DFT code", "energy_above_hull_meV_per_atom": 81, "magnetic_order": "none"}, "notes_on_the_results": {"notes": ["At Au1, a coarser mesh of k-points changes the gradient by 11%.", "By Löwdin's projections, Au1's d orbitals hold 9.75 electrons, and dxy + dx²−y² − (dxz + dyz)/2 − dz² is 0.00, with z along the axis of Vzz; Au2's d orbitals hold 9.68 electrons, and dxy + dx²−y² − (dxz + dyz)/2 − dz² is −0.01, with z along the axis of Vzz. These counts move charge from anions to cations, so they compare only between sites with like neighbours, and to about 0.03 electron. A positive imbalance makes Vzz more positive, but uneven p orbitals, which aren't counted, often outweigh it.", "The gradient at Ni1 and Ni2 is less sure than the known error says. In our repeats of gradients over 0.3 × 10²¹ V/m² that passed our other checks, our DFT code's and VASP's sizes differed by over a quarter at 17 of 48 sites of Ni and 12 of 44 of Ir, against 4% of all others.", "At Ca1, Ca2, Ca3, Ni1 and Ni2, a coarser mesh of k-points may change the gradient by up to a quarter, or by 0.04 × 10²¹ V/m² where it is small."]}, "run_times": {"this_property": ["Our DFT code, r²SCAN single point with electric field gradients, 2 runs (18 atoms, 800 eV cutoff): 1.9 min (192 k-points) and 2.9 min (384 k-points) on 16 vCPUs (Intel Xeon).", "Our DFT code, r²SCAN single point (18 atoms, 192 k-points): 46 s on 16 vCPUs (Intel Xeon).", "Together these used 89 vCPU-minutes."]}}